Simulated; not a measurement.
{"formula": "Rb2CaPuO6", "space_group": "Fm-3m", "property": "relaxed structure and formation energy", "method": {"name": "r²SCAN", "program": "dft", "known_error": "On compounds of Pa to Cm in our tests, with or without rVV10, it missed over 50 measured formation enthalpies by 0.07 to 0.08 eV per atom and 147 volumes by 2.2% on average."}, "notes": ["A learned potential took the relaxation's first steps, and DFT finished it. No distortion of lower symmetry was looked for, except any that an order of spins or orbitals brings, so the crystal may be unstable against one.", "The values with spin–orbit coupling rest on a further run, with no atom moved. All the others leave it out. With Pa to Cm we haven't tested the coupling's effect on the formation energy against measurement, and it can differ much between functionals and between programs.", "The hull is built from a list of measured and predicted phases of these elements, in the same method. Most of those were relaxed by a learned potential and then loosely by DFT, which in a few left the potential's cell as it was.", "In our tests the cohesive energies of Th to Cm missed by up to 1 eV per atom.", "The density takes Pu's mass number as 244.", "The formation energy is relative to bcc Rb, fcc Ca, distorted δ-Pu (not its usual form, antiferromagnetic in r²SCAN, unlike the real metal) and O₂ molecules.", "Our list of phases has no other structure of this formula, so none was compared.", "Plutonium has no stable isotope, so this crystal is radioactive.", "Its two gaps alone don't show whether spin–orbit coupling has inverted the bands.", "Where empty 5f levels set the gap, that in r²SCAN can be far narrower than a hybrid functional's, and we haven't tested it against measurement.", "With spin–orbit coupling a gap in r²SCAN is usually too narrow, unless the bands are inverted, so it needn't be nearer the real one than the gap without."], "caution": "Some of these results are doubtful; see the notes after them.", "values": {"formation_energy_eV_per_atom": -2.34, "energy_above_hull_meV_per_atom": 44, "cohesive_energy_eV_per_atom": 4.73, "band_gap_eV": 0.65, "gap_is_direct": false, "least_direct_gap_eV": 0.66, "density_g_per_cm3": 5.68, "volume_Å3_per_atom": 16.1, "magnetic_order": "none", "formation_energy_with_spin_orbit_eV_per_atom": -2.42, "band_gap_with_spin_orbit_eV": 0.36, "least_direct_gap_with_spin_orbit_eV": 0.36, "dimensions_of_bonding": 3, "is_polar": false, "nearest_neighbours_Å": {"Pu–O": 1.97, "Ca–O": 2.35, "Rb–O": 3.06}, "neighbours": {"Rb": "12 O at 3.06 Å [RbO₁₂ cuboctahedron]", "Ca": "6 O at 2.35 Å [CaO₆ octahedron]", "Pu": "6 O at 1.97 Å [PuO₆ octahedron]", "O": "1 Pu at 1.97 Å, 1 Ca at 2.35 Å and 4 Rb at 3.06 Å"}, "shortest_distances_of_other_pairs_Å": {"Rb–Ca": 3.74, "Rb–Pu": 3.74}, "lowest_mixture_of_other_formulas": [{"formula": "Rb2PuO4", "space_group": "I4/mmm", "share_of_atoms": 0.467, "formation_energy_eV_per_atom": -2.46, "structure_is_from": "the Materials Project"}, {"formula": "Ca3PuO6", "space_group": "R-3", "share_of_atoms": 0.333, "formation_energy_eV_per_atom": -3.146, "structure_is_by_analogy": true}, {"formula": "RbO2", "space_group": "Immm", "share_of_atoms": 0.2, "formation_energy_eV_per_atom": -0.936, "structure_is_by_analogy": true}], "energy_above_that_mixture_meV_per_atom": 44}, "structure": {"cell": {"a": 8.636}, "sites": [["Rb", "8c", 0.25, 0.25, 0.25], ["Ca", "4a", 0, 0, 0], ["Pu", "4b", 0.5, 0.5, 0.5], ["O", "24e", 0.2725, 0, 0]], "relaxed_in": "r²SCAN", "before_relaxation": {"source": "a calculated one from the Alexandria database", "space_group": "Fm-3m", "cell": {"a": 8.744}, "sites": [["Rb", "8c", 0.25, 0.25, 0.25], ["Ca", "4a", 0, 0, 0], ["Pu", "4b", 0.5, 0.5, 0.5], ["O", "24e", 0.2729, 0, 0]]}}, "notes_on_the_results": {"notes": ["With a gap as narrow as this crystal's, r²SCAN can put the wrong valley lowest, as it does in Ge.", "Through its 6 O, Ca shares corners with 6 Pu. Through its 6 O, Pu shares corners with 6 Ca. That count leaves out Rb.", "No moments survive from a start with parallel spins. The first, coarse run had moments, which died in the relaxation.", "The band gap is indirect, from a point near k = (0.96, 0.44, 0) to Γ. The least direct gap lies at a point near k = (0.96, 0.44, 0). Here k is in the reciprocal axes of the conventional cell."]}, "run_times": {"relaxation_and_ground_state": ["The learned potential PET-OMat, first guess at the structure, which DFT may not use (10 atoms): 8 s on 4 vCPUs (AMD EPYC).", "r²SCAN single point, 4 runs (10 atoms): from 10 s (6×6×6 k-mesh) to 34 s (4×4×4 k-mesh, spin-polarised) on 4 vCPUs (Intel Xeon), summing to 81 s.", "r²SCAN relaxation, 2 runs (10 atoms, 6×6×6 k-mesh, spin-polarised, 4 steps): 22 to 48 s each on 16 vCPUs.", "r²SCAN single point with band energies, 2 runs (10 atoms, 5×5×5 k-mesh): 16 s (bands at 16 k-points) and 25 s (bands at 48 k-points) on 4 vCPUs (Intel Xeon).", "r²SCAN+SOC single point with band energies (10 atoms, 4×4×4 k-mesh, bands at 11 k-points): 48 s on 4 vCPUs (Intel Xeon).", "r²SCAN+SOC single point with band energies (10 atoms, 4×4×4 k-mesh, with a search for the band edges over many further k-points): 57 s on 16 vCPUs (Intel Xeon).", "Together these used 46 vCPU-minutes."]}}